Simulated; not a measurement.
{"subject": "Diffusion of Se along the (11-22)[1-100] symmetric tilt boundary of Ru (hcp)", "series": ["Solutes and the host's own atoms diffusing along the (11-22)[1-100] symmetric tilt boundary of Ru (hcp), in which the moving element changes", "Diffusion of Se along grain boundaries of Ru (hcp), in which the boundary changes", "Diffusion of Se along the (11-22)[1-100] symmetric tilt boundary of metals, in which the host changes"], "method": "Plane-wave PAW r²SCAN, at a cutoff of 450 eV, with no spin–orbit coupling, zero-point energy, tunnelling or entropy. The periodic cell has 176 sites and one defect, 10.1 Å from its images. Its size is fixed, as are the atoms at its second boundary, 12.7 Å away. The perfect crystal's cell has 96 sites, and meshes that are about as dense. A learned potential proposed the defect's forms and the hops between them, some of several atoms at once, within about 4.5 Å of the boundary. An optimiser of ours then relaxed on r²SCAN's forces the forms that might be lowest, and the forms and saddles of the lowest routes, aiming at 0.03 eV/Å, on 4 k-points and with a Gaussian smearing of 0.25 eV. Those runs had no spin. Hops in which atoms pass from site to site in a ring round the cell were left out. Each relaxed hop was traced from end to end, in steps that move no atom by more than about 1 Å, so a short one may have no points but its ends and its top. No frequencies were calculated. Each energy is a single point on 25 k-points, with a search for lower electronic states, extrapolated from a smearing of 0.15 eV. There the program solves a few k-points and interpolates to the rest, and the search's trials take a coarser mesh. The other methods are such single points on r²SCAN's deciding structures, on 25 k-points, scaled to their own volume of Ru: PBEsol (360 eV, lengths × 0.9954) and RPBE (360 eV, lengths × 1.0116). Lengths, charges and moments are r²SCAN's. A route is a chain of hops that carries Se on without end, at least partly along the named direction, and its migration barrier is its highest point over that defect's lowest form. A guest and its vacancy or extra atom travel together, within about half the cell's width, so routes on which they part are left out. Each activation energy counts from the lowest state in its own cell, so where the boundary binds the mover it can have a higher one than the crystal and still carry more. An activation energy adds the cost of forming that defect from the lowest state of Se in the same cell, with the host's atoms taken from or given to the perfect crystal.", "known_errors": "In random cases without a gap, a second search, twice as hard and on another potential, changed the easiest direction's value by 0.03 eV on average (2% of the mean value), and by over 0.1 eV in 4 of 32, and the other direction's by 0.02 eV on average (1% of the mean value), and by over 0.1 eV in 3 of 32. In tests, mostly of metals' grain boundaries, a new search in a cell of about twice the area changed the easiest direction's value by 0.15 eV on average (8% of the mean value), and by over 0.1 eV in 7 of 12, and the other direction's by 0.13 eV on average (6% of the mean value), and by over 0.1 eV in 3 of 11. One ordered boundary or interface at 0 K isn't a real one, which is more disordered and has many routes.", "lab_check": "This sort missed its lab check, of activation energies in metals. Differences between guests in one metal were off by 0.41 eV, or 148% of their measured size. Differences between metals' self-diffusion were off by 0.50 eV, or 54% of their measured size. Most guests' measurements are of the triple product, which includes segregation, and were compared with the route's top over the guest in the perfect crystal. The median of three of our higher-energy boundaries stood for a polycrystal. Each was taken in its easiest direction, though a real polycrystal needs the harder ones too.", "clean_boundary": {"method": "r²SCAN", "crystal": "hcp", "disorientation_deg": 64.8, "energy_J_m2": 0.768, "excess_volume_A": 0.13, "work_of_separation_J_m2": 6.07, "roomiest_hole_radius_A": 2.03, "roomiest_hole_radius_in_the_bulk_A": 1.89, "repeat_in_coincidence_cells": 1, "found_by": "A search of 2,347 trials on interatomic potentials, ranked by the learned PET-MAD, varied the grains' slide, the boundary's number of atoms and its repeat, at the crystal's composition. r²SCAN relaxed the lowest candidates, and this is the lowest of those that ended soundly, or the simplest that ties with it."}, "in_the_perfect_crystal": [{"defect": "Se on a site", "searched": {"PET-MAD": {"starts": 5, "forms": 1}, "r²SCAN": {"forms": 1}}, "forms": [{"form": "A", "Se": {"neighbours_A": {"Ru": [2.67, 2.67, 2.67, 2.67, 2.68, 2.68, 2.75, 2.75, 2.76, 2.76, 2.76, 2.76]}, "next_atom_beyond_those_A": 3.78, "Voronoi_volume_A3": 14.1, "from_the_nearest_Ru_site_A": 0.01, "Bader_charge_e": -0.33}, "over_the_lowest_form_eV": {"r²SCAN": 0.0}}], "lowest_form_over_the_lowest_state_of_Se_here_eV": {"r²SCAN": 0.0, "PBEsol": 0.0, "RPBE": 0.0}}, {"defect": "Se in place of Ru, with one Ru vacancy", "searched": {"PET-MAD": {"starts": 40, "forms": 11, "paths": 32}, "r²SCAN": {"forms": 2, "paths": 2, "further_tops_looked_at": 1}}, "forms": [{"form": "A", "Se": {"neighbours_A": {"Ru": [2.53, 2.53, 2.55, 2.55, 2.78, 2.78, 2.81, 2.95, 2.95, 2.96, 2.96]}, "next_atom_beyond_those_A": 3.55, "Voronoi_volume_A3": 16.0, "from_the_nearest_Ru_site_A": 0.37, "Bader_charge_e": -0.33}, "emptiest_Ru_site_before_it_was_emptied": {"neighbours_A": {"Ru": [2.64, 2.64, 2.64, 2.64, 2.64, 2.64, 2.7, 2.7, 2.7, 2.7, 2.7, 2.7]}, "next_atom_beyond_those_A": 3.78, "Voronoi_volume_A3": 13.5}, "nearest_atom_to_that_site_now_A": 2.27, "Se_to_that_A": 2.27, "over_the_lowest_form_eV": {"r²SCAN": 0.0}}, {"form": "B", "Se": {"neighbours_A": {"Ru": [2.56, 2.56, 2.61, 2.64, 2.7, 2.7, 2.8, 2.8, 2.87, 2.93, 3.05]}, "next_atom_beyond_those_A": 3.59, "Voronoi_volume_A3": 15.7, "from_the_nearest_Ru_site_A": 0.28, "Bader_charge_e": -0.35}, "emptiest_Ru_site_before_it_was_emptied": {"neighbours_A": {"Ru": [2.64, 2.64, 2.64, 2.64, 2.64, 2.64, 2.7, 2.7, 2.7, 2.7, 2.7, 2.7]}, "next_atom_beyond_those_A": 3.78, "Voronoi_volume_A3": 13.5}, "nearest_atom_to_that_site_now_A": 2.42, "Se_to_that_A": 2.42, "over_the_lowest_form_eV": {"r²SCAN": 0.12}}], "lowest_form_over_the_lowest_state_of_Se_here_eV": {"r²SCAN": 1.99, "PBEsol": 2.25, "RPBE": 1.89}, "main_hops": [{"hop": 1, "between_forms": ["A", "A"], "atoms_that_move_A": [["Se", 1.9]], "Se_at_the_top": {"neighbours_A": {"Ru": [2.39, 2.39, 2.39, 2.39]}, "next_atom_beyond_those_A": 3.03, "Voronoi_volume_A3": 17.2, "Bader_charge_e": -0.24}, "top_over_its_two_ends_eV": {"r²SCAN": [0.16, 0.16]}, "top_over_the_lowest_form_eV": {"r²SCAN": 0.16}}, {"hop": 2, "between_forms": ["A", "B"], "atoms_that_move_A": [["Ru", 2.67]], "Ru_at_the_top": {"neighbours_A": {"Se": [2.38], "Ru": [2.45, 2.5, 2.63, 2.8, 2.86]}, "next_atom_beyond_those_A": 3.13, "Voronoi_volume_A3": 17.5, "Bader_charge_e": 0.08}, "top_over_its_two_ends_eV": {"r²SCAN": [2.05, 1.92]}, "top_over_the_lowest_form_eV": {"r²SCAN": 2.05}}], "lowest_route_in_any_direction": {"hops_in_a_repeat": 6, "repeat_A": 4.26, "highest_hop": 2, "migration_barrier_eV": {"r²SCAN": 2.05, "PBEsol": 2.08, "RPBE": 1.89}}}, {"defect": "Se as an interstitial, or on a site beside an interstitial Ru atom", "not_calculated": "The learned potential put this defect's forms, and any routes that it found, over 1 eV above another's."}], "at_the_boundary": [{"defect": "Se on a site", "searched": {"PET-MAD": {"starts": 20, "forms": 4}, "r²SCAN": {"forms": 1}}, "forms": [{"form": "A", "Se": {"height_A": 1.28, "neighbours_A": {"Ru": [2.5, 2.59, 2.66, 2.67, 2.68, 2.68, 2.68, 2.7, 2.79, 2.81, 2.89]}, "next_atom_beyond_those_A": 3.59, "Voronoi_volume_A3": 14.4, "from_the_nearest_Ru_site_A": 0.1, "Bader_charge_e": -0.35}, "over_the_lowest_form_eV": {"r²SCAN": 0.0}}], "lowest_form_over_the_lowest_state_of_Se_here_eV": {"r²SCAN": 0.0, "PBEsol": 0.0, "RPBE": 0.0}}, {"defect": "Se in place of Ru, with one Ru vacancy", "searched": {"PET-MAD": {"starts": 164, "forms": 136, "paths": 380}, "r²SCAN": {"forms": 12, "paths": 11, "further_tops_looked_at": 7}}, "forms": [{"form": "A", "Se": {"height_A": 0.9, "neighbours_A": {"Ru": [2.41, 2.45, 2.45, 2.48, 2.63, 2.79, 2.86]}, "next_atom_beyond_those_A": 3.28, "Voronoi_volume_A3": 16.8, "from_the_nearest_Ru_site_A": 1.38, "Bader_charge_e": -0.3}, "emptiest_Ru_site_before_it_was_emptied": {"height_A": 1.25, "neighbours_A": {"Ru": [2.5, 2.61, 2.63, 2.65, 2.65, 2.67, 2.67, 2.67, 2.68, 2.75, 2.76]}, "next_atom_beyond_those_A": 3.64, "Voronoi_volume_A3": 13.8}, "nearest_atom_to_that_site_now_A": 1.38, "Se_to_that_A": 1.38, "over_the_lowest_form_eV": {"r²SCAN": 0.0}}, {"form": "B", "Se": {"height_A": 0.77, "neighbours_A": {"Ru": [2.52, 2.54, 2.6, 2.71, 2.73, 2.77, 2.94, 2.97, 3.03, 3.14]}, "next_atom_beyond_those_A": 3.32, "Voronoi_volume_A3": 17.2, "from_the_nearest_Ru_site_A": 0.48, "Bader_charge_e": -0.32}, "emptiest_Ru_site_before_it_was_emptied": {"height_A": 1.25, "neighbours_A": {"Ru": [2.5, 2.61, 2.63, 2.65, 2.65, 2.67, 2.67, 2.67, 2.68, 2.75, 2.76]}, "next_atom_beyond_those_A": 3.64, "Voronoi_volume_A3": 13.8}, "nearest_atom_to_that_site_now_A": 2.02, "Se_to_that_A": 2.02, "over_the_lowest_form_eV": {"r²SCAN": 0.45}}, {"form": "C", "Se": {"height_A": 0.35, "neighbours_A": {"Ru": [2.41, 2.42, 2.54, 2.55]}, "next_atom_beyond_those_A": 2.84, "Voronoi_volume_A3": 17.0, "from_the_nearest_Ru_site_A": 0.79, "Bader_charge_e": -0.3}, "emptiest_Ru_site_before_it_was_emptied": {"height_A": 1.25, "neighbours_A": {"Ru": [2.5, 2.61, 2.63, 2.65, 2.65, 2.67, 2.67, 2.67, 2.68, 2.75, 2.76]}, "next_atom_beyond_those_A": 3.64, "Voronoi_volume_A3": 13.8}, "nearest_atom_to_that_site_now_A": 1.99, "Se_to_that_A": 1.99, "over_the_lowest_form_eV": {"r²SCAN": 0.63}}, {"form": "D", "Se": {"height_A": 0.12, "neighbours_A": {"Ru": [2.51, 2.61, 2.64, 2.67, 2.8, 2.81, 2.82, 2.83, 2.87, 2.93, 2.96]}, "next_atom_beyond_those_A": 3.71, "Voronoi_volume_A3": 16.0, "from_the_nearest_Ru_site_A": 0.27, "Bader_charge_e": -0.37}, "emptiest_Ru_site_before_it_was_emptied": {"height_A": 1.25, "neighbours_A": {"Ru": [2.5, 2.61, 2.63, 2.65, 2.65, 2.67, 2.67, 2.67, 2.68, 2.75, 2.76]}, "next_atom_beyond_those_A": 3.64, "Voronoi_volume_A3": 13.8}, "nearest_atom_to_that_site_now_A": 2.41, "Se_to_that_A": 2.52, "over_the_lowest_form_eV": {"r²SCAN": 0.63}}, {"form": "E", "Se": {"height_A": 1.26, "neighbours_A": {"Ru": [2.49, 2.61, 2.62, 2.63, 2.69, 2.71, 2.71, 2.73, 2.74, 2.94]}, "next_atom_beyond_those_A": 3.58, "Voronoi_volume_A3": 15.6, "from_the_nearest_Ru_site_A": 0.12, "Bader_charge_e": -0.37}, "emptiest_Ru_site_before_it_was_emptied": {"height_A": 0.0, "neighbours_A": {"Ru": [2.65, 2.65, 2.67, 2.67, 2.69, 2.69, 2.73, 2.73, 2.75, 2.75, 2.76, 2.76]}, "next_atom_beyond_those_A": 3.81, "Voronoi_volume_A3": 14.2}, "nearest_atom_to_that_site_now_A": 2.62, "Se_to_that_A": 2.7, "over_the_lowest_form_eV": {"r²SCAN": 0.75}}, {"form": "F", "Se": {"height_A": 1.23, "neighbours_A": {"Ru": [2.5, 2.52, 2.57, 2.58, 2.66, 2.7, 2.75, 2.84, 2.92, 3.0]}, "next_atom_beyond_those_A": 3.61, "Voronoi_volume_A3": 15.7, "from_the_nearest_Ru_site_A": 0.25, "Bader_charge_e": -0.36}, "emptiest_Ru_site_before_it_was_emptied": {"height_A": 0.0, "neighbours_A": {"Ru": [2.65, 2.65, 2.67, 2.67, 2.69, 2.69, 2.73, 2.73, 2.75, 2.75, 2.76, 2.76]}, "next_atom_beyond_those_A": 3.81, "Voronoi_volume_A3": 14.2}, "nearest_atom_to_that_site_now_A": 2.57, "Se_to_that_A": 2.57, "over_the_lowest_form_eV": {"r²SCAN": 0.8}}, {"form": "G", "Se": {"height_A": 0.45, "neighbours_A": {"Ru": [2.44, 2.44, 2.58, 2.69, 2.77, 2.84, 2.99]}, "next_atom_beyond_those_A": 3.07, "Voronoi_volume_A3": 17.0, "from_the_nearest_Ru_site_A": 0.61, "Bader_charge_e": -0.31}, "emptiest_Ru_site_before_it_was_emptied": {"height_A": 2.32, "neighbours_A": {"Ru": [2.61, 2.65, 2.65, 2.65, 2.66, 2.67, 2.68, 2.69, 2.71, 2.72, 2.73, 2.73]}, "next_atom_beyond_those_A": 3.73, "Voronoi_volume_A3": 13.6}, "nearest_atom_to_that_site_now_A": 2.15, "Se_to_that_A": 2.15, "over_the_lowest_form_eV": {"r²SCAN": 0.81}}, {"form": "H", "Se": {"height_A": 1.28, "neighbours_A": {"Ru": [2.48, 2.62, 2.63, 2.64, 2.64, 2.67, 2.7, 2.74, 2.75, 2.81, 2.89]}, "next_atom_beyond_those_A": 3.71, "Voronoi_volume_A3": 14.2, "from_the_nearest_Ru_site_A": 0.08, "Bader_charge_e": -0.37}, "emptiest_Ru_site_before_it_was_emptied": {"height_A": 1.25, "neighbours_A": {"Ru": [2.5, 2.61, 2.63, 2.65, 2.65, 2.67, 2.67, 2.67, 2.68, 2.75, 2.76]}, "next_atom_beyond_those_A": 3.64, "Voronoi_volume_A3": 13.8}, "nearest_atom_to_that_site_now_A": 2.29, "Se_to_that_A": 3.61, "over_the_lowest_form_eV": {"r²SCAN": 1.01}}], "lowest_form_over_the_lowest_state_of_Se_here_eV": {"r²SCAN": 1.27, "PBEsol": 1.52, "RPBE": 1.21}, "main_hops": [{"hop": 1, "between_forms": ["C", "E"], "atoms_that_move_A": [["Se", 1.93]], "Se_at_the_top": {"height_A": 0.89, "neighbours_A": {"Ru": [2.36, 2.37, 2.39]}, "next_atom_beyond_those_A": 2.74, "Voronoi_volume_A3": 17.5, "Bader_charge_e": -0.24}, "top_over_its_two_ends_eV": {"r²SCAN": [0.23, 0.11]}, "top_over_the_lowest_form_eV": {"r²SCAN": 0.86}}, {"hop": 2, "between_forms": ["D", "F"], "atoms_that_move_A": [["Se", 2.33]], "Se_at_the_top": {"height_A": 0.79, "neighbours_A": {"Ru": [2.32, 2.35, 2.51, 2.52, 2.73]}, "next_atom_beyond_those_A": 3.02, "Voronoi_volume_A3": 17.4, "Bader_charge_e": -0.3}, "top_over_its_two_ends_eV": {"r²SCAN": [0.47, 0.31]}, "top_over_the_lowest_form_eV": {"r²SCAN": 1.1}}, {"hop": 3, "between_forms": ["B", "H"], "atoms_that_move_A": [["Ru", 2.6]], "Ru_at_the_top": {"height_A": 1.05, "neighbours_A": {"Ru": [2.44, 2.47, 2.53, 2.56, 2.78, 2.84, 3.06], "Se": [2.53]}, "next_atom_beyond_those_A": 3.2, "Voronoi_volume_A3": 16.4, "Bader_charge_e": 0.09}, "top_over_its_two_ends_eV": {"r²SCAN": [1.75, 1.19]}, "top_over_the_lowest_form_eV": {"r²SCAN": 2.2}}, {"hop": 4, "between_forms": ["D", "G"], "atoms_that_move_A": [["Ru", 2.76]], "Ru_at_the_top": {"height_A": 1.8, "neighbours_A": {"Ru": [2.46, 2.47, 2.48, 2.81, 2.86, 2.89, 2.94], "Se": [2.56]}, "next_atom_beyond_those_A": 3.2, "Voronoi_volume_A3": 17.1, "Bader_charge_e": 0.08}, "top_over_its_two_ends_eV": {"r²SCAN": [1.82, 1.63]}, "top_over_the_lowest_form_eV": {"r²SCAN": 2.45}}, {"hop": 5, "between_forms": ["C", "G"], "atoms_that_move_A": [["Ru", 2.78]], "Ru_at_the_top": {"height_A": 1.49, "neighbours_A": {"Se": [2.32], "Ru": [2.48, 2.52, 2.75, 2.78, 2.79, 2.79, 2.97]}, "next_atom_beyond_those_A": 3.23, "Voronoi_volume_A3": 17.1, "Bader_charge_e": 0.05}, "top_over_its_two_ends_eV": {"r²SCAN": [1.88, 1.69]}, "top_over_the_lowest_form_eV": {"r²SCAN": 2.51}}], "lowest_route_along_[1-100]": {"hops_in_a_repeat": 9, "repeat_A": {"[1-100]": 4.68, "[11-2-3]": 0.0}, "highest_hop": 5, "migration_barrier_eV": {"r²SCAN": 2.51, "PBEsol": 2.5, "RPBE": 2.32}}, "lowest_route_along_[11-2-3]": {"hops_in_a_repeat": 14, "repeat_A": {"[1-100]": 0.0, "[11-2-3]": 5.05}, "highest_hop": 3, "migration_barrier_eV": {"r²SCAN": 2.2, "PBEsol": 2.2, "RPBE": 2.02}}}, {"defect": "Se as an interstitial, or on a site beside an interstitial Ru atom", "searched": {"PET-MAD": {"starts": 125, "forms": 35, "paths": 408}, "r²SCAN": {"forms": 4, "paths": 5}}, "forms": [{"form": "A", "Se": {"height_A": 0.0, "neighbours_A": {"Ru": [2.25, 2.28, 2.28, 2.3, 2.38, 2.38, 2.6, 2.6]}, "next_atom_beyond_those_A": 3.15, "Voronoi_volume_A3": 11.2, "from_the_nearest_Ru_site_A": 1.79, "Bader_charge_e": -0.28}, "over_the_lowest_form_eV": {"r²SCAN": 0.0}}, {"form": "B", "Se": {"height_A": 0.0, "neighbours_A": {"Ru": [2.24, 2.28, 2.43, 2.43, 2.54, 2.54]}, "next_atom_beyond_those_A": 2.99, "Voronoi_volume_A3": 13.4, "from_the_nearest_Ru_site_A": 0.61, "Bader_charge_e": -0.27}, "Ru_atom_farthest_off_a_site": {"height_A": 0.0, "neighbours_A": {"Se": [2.24], "Ru": [2.27, 2.53, 2.53, 2.54, 2.54, 2.65, 2.65]}, "next_atom_beyond_those_A": 2.98, "Voronoi_volume_A3": 12.5, "from_the_nearest_Ru_site_A": 1.4}, "Se_to_that_A": 2.24, "host_atoms_well_off_their_sites": 2, "over_the_lowest_form_eV": {"r²SCAN": 0.72}}, {"form": "C", "Se": {"height_A": 1.76, "neighbours_A": {"Ru": [2.24, 2.32, 2.34, 2.42, 2.44]}, "next_atom_beyond_those_A": 2.77, "Voronoi_volume_A3": 13.0, "from_the_nearest_Ru_site_A": 0.61, "Bader_charge_e": -0.26}, "Ru_atom_farthest_off_a_site": {"height_A": 0.16, "neighbours_A": {"Se": [2.24], "Ru": [2.27, 2.29]}, "next_atom_beyond_those_A": 2.53, "Voronoi_volume_A3": 12.7, "from_the_nearest_Ru_site_A": 1.61}, "Se_to_that_A": 2.24, "host_atoms_well_off_their_sites": 1, "over_the_lowest_form_eV": {"r²SCAN": 0.96}}], "lowest_form_over_the_lowest_state_of_Se_here_eV": {"r²SCAN": 2.25, "PBEsol": 2.36, "RPBE": 2.08}, "main_hops": [{"hop": 1, "between_forms": ["A", "A"], "atoms_that_move_A": [["Se", 3.23]], "Se_at_the_top": {"height_A": 0.31, "neighbours_A": {"Ru": [2.16, 2.18, 2.25, 2.3, 2.3]}, "next_atom_beyond_those_A": 2.88, "Voronoi_volume_A3": 12.2, "Bader_charge_e": -0.17}, "top_over_its_two_ends_eV": {"r²SCAN": [1.93, 1.93]}, "top_over_the_lowest_form_eV": {"r²SCAN": 1.93}}, {"hop": 2, "between_forms": ["C", "B"], "atoms_that_move_A": [["Se", 2.47], ["Ru", 1.63], ["Ru", 1.61], ["Ru", 0.89]], "Se_at_the_top": {"height_A": 1.07, "neighbours_A": {"Ru": [2.21, 2.21, 2.22, 2.43, 2.46]}, "next_atom_beyond_those_A": 2.72, "Voronoi_volume_A3": 12.2, "Bader_charge_e": -0.25}, "top_over_its_two_ends_eV": {"r²SCAN": [1.75, 1.99]}, "top_over_the_lowest_form_eV": {"r²SCAN": 2.71}}], "lowest_route_along_[1-100]": {"hops_in_a_repeat": 5, "repeat_A": {"[1-100]": 4.68, "[11-2-3]": 0.0}, "highest_hop": 2, "migration_barrier_eV": {"r²SCAN": 2.71, "PBEsol": 2.9, "RPBE": 2.53}}, "lowest_route_along_[11-2-3]": {"hops_in_a_repeat": 2, "repeat_A": {"[1-100]": 0.0, "[11-2-3]": 5.05}, "highest_hop": 1, "migration_barrier_eV": {"r²SCAN": 1.93, "PBEsol": 2.08, "RPBE": 1.8}}}], "result": {"in the perfect crystal": {"carried_in_r²SCAN_by": "Se in place of Ru, with one Ru vacancy", "activation_energy_eV": {"r²SCAN": 4.03, "PBEsol": 4.33, "RPBE": 3.78}}, "along [1-100]": {"carried_in_r²SCAN_by": "Se in place of Ru, with one Ru vacancy", "activation_energy_eV": {"r²SCAN": 3.77, "PBEsol": 4.02, "RPBE": 3.53}}, "along [11-2-3]": {"carried_in_r²SCAN_by": "Se in place of Ru, with one Ru vacancy", "activation_energy_eV": {"r²SCAN": 3.47, "PBEsol": 3.72, "RPBE": 3.23}}, "segregation_energy_eV_negative_if_bound": {"r²SCAN": -0.7, "PBEsol": -0.7, "RPBE": -0.65}, "easiest_top_over_the_lowest_state_in_the_perfect_crystal_eV": {"r²SCAN": 2.76, "PBEsol": 3.02, "RPBE": 2.58}, "easiest_direction_less_the_perfect_crystal_eV": {"r²SCAN": -0.57, "PBEsol": -0.61, "RPBE": -0.55}, "agreement": "The methods agree on the sign. In r²SCAN, PBEsol and RPBE the activation energy is lower along the boundary. They span 0.06 eV, or 10% of the largest.", "with_the_segregation_energy_counted": {"about": "That difference plus the segregation energy is the change in the activation energy of the flux of Se, while it's dilute and in equilibrium with the perfect crystal. A strongly bound one soon fills its sites, and then gains less.", "easiest_direction_less_the_perfect_crystal_eV": {"r²SCAN": -1.27, "PBEsol": -1.31, "RPBE": -1.2}, "agreement": "The methods agree on the sign. In r²SCAN, PBEsol and RPBE that flux has a lower activation energy along the boundary. They span 0.11 eV, or 8% of the largest."}, "log10_rates": {"about": "The common logarithm of (kT/h) exp(−E/kT), per second, with that activation energy as E. The prefactor is assumed, and entropies and correlation are left out, so it may be off by a few powers of ten.", "at_100_C": {"easiest direction": {"r²SCAN": -34.0, "PBEsol": -37.4, "RPBE": -30.7, "spread": 6.7}, "perfect crystal": {"r²SCAN": -41.5, "PBEsol": -45.6, "RPBE": -38.2, "spread": 7.4}}, "at_400_C": {"easiest direction": {"r²SCAN": -12.8, "PBEsol": -14.7, "RPBE": -11.0, "spread": 3.7}, "perfect crystal": {"r²SCAN": -17.0, "PBEsol": -19.3, "RPBE": -15.2, "spread": 4.1}}}}, "structures": {"of": "Se in place of Ru, with one Ru vacancy, at the boundary, relaxed in r²SCAN", "cell_A": [[9.3673, 5.0477, 0.0], [0.0, 10.0955, 0.0], [0.0, 0.0, 25.3809]], "boundary_at_z_A": 12.69, "symbols": "Ru Ru Ru Ru Ru Ru Ru Ru Ru Ru Ru Ru Ru Ru Ru Ru Ru Ru Ru Ru Ru Ru Ru Ru Ru Ru Ru Ru Ru Ru Ru Ru Ru Ru Ru Ru Ru Ru Ru Ru Ru Ru Ru Ru Ru Ru Ru Ru Ru Ru Ru Ru Ru Ru Ru Ru Ru Ru Ru Ru Ru Ru Ru Ru Ru Ru Ru Ru Ru Ru Ru Ru Ru Ru Ru Ru Ru Ru Ru Ru Ru Ru Ru Ru Ru Ru Ru Ru Ru Ru Ru Ru Ru Ru Ru Ru Ru Ru Ru Ru Ru Ru Ru Ru Ru Ru Ru Ru Ru Ru Ru Ru Ru Ru Ru Ru Ru Ru Ru Ru Ru Ru Ru Ru Ru Ru Ru Ru Ru Ru Ru Ru Ru Ru Ru Ru Ru Ru Ru Ru Ru Ru Ru Ru Ru Ru Ru Ru Ru Ru Ru Ru Ru Ru Ru Ru Ru Ru Ru Ru Ru Ru Ru Ru Ru Ru Ru Ru Ru Ru Ru Ru Ru Ru Se", "lowest_form_A": [[0.76, 2.33, 0.0], [1.58, 4.86, 0.0], [3.11, 3.06, 1.25], [3.92, 0.54, 1.25], [3.11, 3.06, 24.13], [3.92, 0.54, 24.13], [0.76, 7.38, 0.0], [1.58, 9.9, 0.0], [3.11, 8.11, 1.25], [3.92, 5.59, 1.25], [3.11, 8.11, 24.13], [3.92, 5.59, 24.13], [5.45, 7.38, 0.0], [6.26, 9.9, 0.0], [7.79, 8.11, 1.25], [8.6, 5.59, 1.25], [7.79, 8.11, 24.13], [8.6, 5.59, 24.13], [5.45, 12.43, 0.0], [6.26, 14.95, 0.0], [7.79, 13.16, 1.25], [8.6, 10.64, 1.25], [7.79, 13.16, 24.13], [8.6, 10.64, 24.13], [1.58, 1.25, 2.33], [0.76, 3.77, 2.33], [3.91, 1.97, 3.51], [3.12, 4.5, 3.51], [1.56, 2.69, 4.63], [0.79, 0.18, 4.63], [3.91, 3.43, 5.79], [3.12, 0.91, 5.78], [0.78, 1.63, 6.94], [1.57, 4.15, 6.92], [3.12, 2.36, 8.08], [3.91, 4.88, 8.05], [0.77, 3.08, 9.23], [1.58, 0.55, 9.19], [3.92, 1.25, 10.34], [3.17, 3.81, 10.32], [3.97, 2.68, 12.71], [3.13, 0.16, 12.67], [1.56, 1.96, 13.84], [0.74, 4.52, 13.86], [3.11, 3.78, 14.99], [3.9, 1.27, 15.0], [0.78, 3.08, 16.14], [1.56, 0.55, 16.18], [3.12, 2.35, 17.3], [3.89, 4.87, 17.3], [0.77, 1.62, 18.46], [1.56, 4.14, 18.46], [3.9, 3.43, 19.59], [3.12, 0.91, 19.59], [1.56, 2.69, 20.75], [0.78, 0.17, 20.75], [3.9, 1.97, 21.87], [3.12, 4.5, 21.87], [0.76, 3.77, 23.05], [1.58, 1.25, 23.06], [1.58, 6.3, 2.33], [0.76, 8.82, 2.33], [3.91, 7.02, 3.51], [3.12, 9.55, 3.51], [1.56, 7.75, 4.62], [0.78, 5.22, 4.63], [3.91, 8.48, 5.78], [3.12, 5.95, 5.79], [0.79, 6.67, 6.92], [1.56, 9.21, 6.94], [3.13, 7.4, 8.06], [3.91, 9.91, 8.07], [0.78, 8.12, 9.2], [1.55, 5.62, 9.22], [3.91, 6.32, 10.36], [3.1, 8.84, 10.37], [1.57, 7.04, 11.42], [0.83, 9.59, 11.47], [3.94, 7.75, 12.7], [3.12, 5.24, 12.68], [1.58, 7.03, 13.93], [0.77, 9.54, 13.94], [3.1, 8.84, 15.02], [3.91, 6.32, 15.02], [0.77, 8.11, 16.19], [1.56, 5.59, 16.17], [3.11, 7.39, 17.3], [3.9, 9.93, 17.31], [0.78, 6.66, 18.47], [1.56, 9.19, 18.46], [3.9, 8.47, 19.59], [3.12, 5.95, 19.59], [1.56, 7.74, 20.75], [0.78, 5.21, 20.75], [3.91, 7.02, 21.87], [3.12, 9.54, 21.87], [0.76, 8.82, 23.05], [1.58, 6.3, 23.05], [6.26, 6.3, 2.33], [5.45, 8.82, 2.33], [8.59, 7.02, 3.51], [7.8, 9.55, 3.51], [6.24, 7.74, 4.63], [5.47, 5.22, 4.63], [8.59, 8.49, 5.79], [7.81, 5.96, 5.78], [5.47, 6.67, 6.92], [6.25, 9.2, 6.91], [7.82, 7.41, 8.07], [8.6, 9.92, 8.08], [5.49, 8.13, 9.21], [6.29, 5.61, 9.2], [8.58, 6.28, 10.36], [7.78, 8.85, 10.34], [6.26, 7.03, 11.44], [5.45, 9.55, 11.46], [8.49, 7.75, 12.7], [7.78, 5.23, 12.68], [6.26, 7.03, 13.95], [5.44, 9.55, 13.95], [7.78, 8.86, 15.01], [8.6, 6.31, 15.01], [5.45, 8.12, 16.2], [6.25, 5.59, 16.19], [7.81, 7.4, 17.31], [8.59, 9.91, 17.3], [5.46, 6.66, 18.47], [6.24, 9.18, 18.47], [8.59, 8.48, 19.59], [7.8, 5.95, 19.59], [6.24, 7.74, 20.75], [5.46, 5.21, 20.75], [8.59, 7.02, 21.87], [7.8, 9.54, 21.87], [5.44, 8.82, 23.05], [6.26, 6.3, 23.06], [6.26, 11.34, 2.32], [5.45, 13.87, 2.33], [8.59, 12.07, 3.51], [7.81, 14.59, 3.51], [6.25, 12.79, 4.63], [5.47, 10.27, 4.63], [8.6, 13.52, 5.79], [7.81, 11.0, 5.8], [5.47, 11.71, 6.91], [6.25, 14.24, 6.91], [7.82, 12.44, 8.07], [8.59, 14.98, 8.07], [5.46, 13.18, 9.2], [6.23, 10.66, 9.2], [8.64, 11.37, 10.38], [7.81, 13.87, 10.36], [6.26, 12.09, 11.44], [5.46, 14.62, 11.45], [8.6, 12.8, 12.67], [7.76, 10.3, 12.7], [6.25, 12.08, 13.94], [5.46, 14.61, 13.94], [7.78, 13.89, 15.02], [8.6, 11.37, 15.0], [5.45, 13.17, 16.19], [6.24, 10.65, 16.2], [7.8, 12.45, 17.31], [8.59, 14.97, 17.31], [5.46, 11.71, 18.47], [6.24, 14.23, 18.47], [8.59, 13.52, 19.59], [7.8, 11.0, 19.59], [6.24, 12.78, 20.76], [5.46, 10.26, 20.76], [8.59, 12.06, 21.87], [7.8, 14.59, 21.87], [5.44, 13.87, 23.05], [6.26, 11.34, 23.06], [1.33, 3.29, 11.79]], "top_of_the_easiest_route_A": [[0.76, 2.33, 0.0], [1.58, 4.86, 0.0], [3.11, 3.06, 1.25], [3.92, 0.54, 1.25], [3.11, 3.06, 24.13], [3.92, 0.54, 24.13], [0.76, 7.38, 0.0], [1.58, 9.9, 0.0], [3.11, 8.11, 1.25], [3.92, 5.59, 1.25], [3.11, 8.11, 24.13], [3.92, 5.59, 24.13], [5.45, 7.38, 0.0], [6.26, 9.9, 0.0], [7.79, 8.11, 1.25], [8.6, 5.59, 1.25], [7.79, 8.11, 24.13], [8.6, 5.59, 24.13], [5.45, 12.43, 0.0], [6.26, 14.95, 0.0], [7.79, 13.16, 1.25], [8.6, 10.64, 1.25], [7.79, 13.16, 24.13], [8.6, 10.64, 24.13], [1.58, 1.25, 2.33], [0.77, 3.77, 2.32], [3.92, 1.96, 3.5], [3.13, 4.49, 3.51], [1.57, 2.68, 4.63], [0.8, 0.16, 4.63], [3.92, 3.42, 5.79], [3.14, 0.9, 5.78], [0.8, 1.61, 6.91], [1.58, 4.13, 6.91], [3.13, 2.33, 8.07], [3.93, 4.86, 8.06], [0.8, 3.06, 9.19], [1.58, 0.5, 9.21], [3.97, 1.25, 10.33], [3.14, 3.81, 10.34], [0.77, 4.52, 11.43], [3.99, 2.73, 12.69], [3.27, 0.15, 12.65], [0.76, 4.55, 13.97], [3.08, 3.82, 15.0], [3.86, 1.29, 15.01], [0.79, 3.09, 16.14], [1.54, 0.56, 16.21], [3.1, 2.36, 17.3], [3.88, 4.88, 17.31], [0.76, 1.63, 18.48], [1.54, 4.16, 18.45], [3.89, 3.44, 19.59], [3.11, 0.92, 19.6], [1.55, 2.7, 20.75], [0.77, 0.18, 20.76], [3.9, 1.98, 21.87], [3.11, 4.5, 21.87], [0.76, 3.78, 23.05], [1.58, 1.26, 23.06], [1.58, 6.29, 2.32], [0.77, 8.82, 2.33], [3.91, 7.02, 3.51], [3.13, 9.54, 3.51], [1.57, 7.74, 4.62], [0.79, 5.21, 4.62], [3.92, 8.46, 5.78], [3.14, 5.94, 5.79], [0.8, 6.66, 6.91], [1.58, 9.19, 6.95], [3.15, 7.38, 8.07], [3.93, 9.91, 8.06], [0.79, 8.09, 9.18], [1.58, 5.56, 9.18], [3.95, 6.3, 10.36], [3.15, 8.81, 10.35], [1.6, 7.01, 11.42], [0.85, 9.46, 11.62], [3.95, 7.74, 12.68], [3.11, 5.25, 12.71], [1.49, 7.11, 13.9], [1.0, 10.71, 13.74], [3.08, 8.84, 15.0], [3.9, 6.32, 15.02], [0.75, 8.14, 16.2], [1.56, 5.62, 16.18], [3.11, 7.42, 17.31], [3.88, 9.94, 17.31], [0.77, 6.69, 18.44], [1.55, 9.2, 18.47], [3.89, 8.49, 19.6], [3.1, 5.95, 19.58], [1.55, 7.75, 20.75], [0.77, 5.23, 20.76], [3.9, 7.03, 21.87], [3.11, 9.55, 21.87], [0.76, 8.82, 23.05], [1.58, 6.3, 23.06], [6.27, 6.29, 2.33], [5.45, 8.82, 2.33], [8.6, 7.01, 3.51], [7.81, 9.54, 3.51], [6.25, 7.73, 4.63], [5.48, 5.21, 4.62], [8.61, 8.46, 5.79], [7.82, 5.94, 5.79], [5.48, 6.65, 6.91], [6.27, 9.17, 6.91], [7.83, 7.39, 8.06], [8.61, 9.91, 8.07], [5.49, 8.1, 9.19], [6.31, 5.59, 9.2], [8.61, 6.28, 10.37], [7.83, 8.81, 10.38], [6.29, 7.01, 11.46], [5.5, 9.52, 11.42], [8.64, 7.69, 12.75], [7.83, 5.2, 12.72], [6.26, 7.06, 13.94], [5.44, 9.56, 13.94], [7.79, 8.87, 15.03], [8.5, 6.39, 15.12], [5.42, 8.14, 16.18], [6.23, 5.62, 16.2], [7.78, 7.42, 17.36], [8.57, 9.93, 17.31], [5.45, 6.68, 18.48], [6.22, 9.2, 18.47], [8.58, 8.49, 19.6], [7.79, 5.96, 19.6], [6.23, 7.75, 20.76], [5.45, 5.22, 20.75], [8.59, 7.03, 21.88], [7.8, 9.55, 21.87], [5.44, 8.82, 23.05], [6.26, 6.3, 23.05], [6.27, 11.34, 2.32], [5.45, 13.87, 2.33], [8.6, 12.06, 3.51], [7.81, 14.59, 3.51], [6.26, 12.78, 4.63], [5.48, 10.26, 4.63], [8.6, 13.52, 5.78], [7.82, 10.99, 5.79], [5.48, 11.7, 6.91], [6.27, 14.22, 6.9], [7.83, 12.43, 8.07], [8.61, 14.96, 8.07], [5.5, 13.16, 9.19], [6.26, 10.63, 9.19], [8.62, 11.35, 10.36], [7.83, 13.87, 10.38], [6.28, 12.06, 11.44], [5.48, 14.59, 11.45], [8.58, 12.77, 12.7], [7.78, 10.26, 12.69], [6.27, 12.09, 13.94], [5.47, 14.63, 13.94], [7.8, 13.91, 15.03], [8.6, 11.38, 15.01], [5.46, 13.19, 16.17], [6.2, 10.66, 16.17], [7.78, 12.45, 17.31], [8.57, 14.97, 17.32], [5.44, 11.73, 18.47], [6.23, 14.25, 18.47], [8.57, 13.54, 19.6], [7.79, 11.01, 19.6], [6.24, 12.79, 20.76], [5.46, 10.27, 20.76], [8.58, 12.07, 21.87], [7.8, 14.6, 21.88], [5.44, 13.87, 23.06], [6.26, 11.35, 23.06], [1.68, 2.11, 11.82]]}, "run_times": ["search for forms and paths on the learned potential PET-MAD, 17 runs (95 to 177 atoms): 2 to 2,913 s each on 8 vCPUs (AMD EPYC, Intel Xeon).", "search for forms and paths on the learned potential PET-MAD, 2 runs (175 to 177 atoms): 1,619 to 7,595 s each on 16 vCPUs (AMD EPYC).", "force constants on the learned potential PET-MAD, from which DFT's optimiser starts, 12 runs (175 to 177 atoms): 46 to 261 s each on 8 vCPUs (AMD EPYC, Intel Xeon).", "r²SCAN relaxations of forms, paths and saddles in the DFT code, 15 runs (175 to 177 atoms): 15 to 114 s each on one H100.", "r²SCAN single point, with a search for lower electronic states, in the DFT code, 19 runs (175 to 177 atoms): 62 to 80 s each on one H100.", "PBEsol stresses of the perfect crystal, for its lattice, in the DFT code (2 atoms): 13 s on 16 vCPUs (AMD EPYC).", "PBEsol single point, with a search for lower electronic states, in the DFT code, 8 runs (175 to 177 atoms): 28 to 32 s each on one H100.", "RPBE stresses of the perfect crystal, for its lattice, in the DFT code (2 atoms): 13 s on 16 vCPUs (AMD EPYC).", "RPBE single point, with a search for lower electronic states, in the DFT code, 9 runs (175 to 177 atoms): 27 to 37 s each on one H100.", "r²SCAN single point, with a search for lower electronic states, in the DFT code (176 atoms): 61 s on one H200.", "PBEsol single point, with a search for lower electronic states, in the DFT code (176 atoms): 31 s on one H200.", "r²SCAN relaxations of forms, paths and saddles in the DFT code, 5 runs (95 to 96 atoms): 254 to 558 s each on 8 vCPUs (AMD EPYC 9755).", "r²SCAN single point, with a search for lower electronic states, in the DFT code, 6 runs (95 to 96 atoms): 676 to 1,302 s each on 8 vCPUs (AMD EPYC, AMD EPYC 9755).", "PBEsol single point, with a search for lower electronic states, in the DFT code, 4 runs (95 to 96 atoms): 238 to 636 s each on 8 vCPUs (AMD EPYC, AMD EPYC 9755).", "RPBE single point, with a search for lower electronic states, in the DFT code, 4 runs (95 to 96 atoms): 251 to 533 s each on 8 vCPUs (AMD EPYC, AMD EPYC 9755)."]}